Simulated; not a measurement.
{"formula": "Pd4Au3", "space_group": "Immm", "property": "optical response and colour of a metal", "method": {"name": "r²SCAN", "program": "dft", "known_error": "In our tests on 21 metals, its reflectance near 633 nm missed the measured one by 4 percentage points in the median, but by 19 to 28 in copper, TiN and AuAl₂, and in an earlier test by 38 in VN."}, "notes": ["The spectrum is that of independent particles, without local fields or spin–orbit coupling. The free electrons' damping isn't calculated, but taken as 0.1 eV. The transitions between bands are smeared by 0.1 eV, and their lifetimes, which would smooth peaks and dips, are left out.", "A reflectance is a flat surface's at normal incidence, and the colour is that of its mirror reflection in daylight. They and ε are means over polarisations. The film is free-standing and has that mean ε, and the sunlight is AM1.5G. The sphere is far smaller than the wavelength, and a value for a range is a mean over photon energy.", "r²SCAN puts the filled d bands of Au too high, so any transitions from them begin too low, in a true metal by some tenths of an eV.", "The lowest plasmon is taken as the first energy at which ε₁ rises through zero with an ε₂ under 2, or under 5 if that zero is sharp. The strongest peak of energy loss can lie far higher. Over 8 eV ε₁ often grazes zero, so the plasmon can be many eV wide, and another zero could have counted. Its energy hasn't been tested against measurement."], "values": {"unscreened_plasma_energy_of_free_electrons_eV": 5.59, "least_unscreened_plasma_energy_over_polarisations_eV": 4.9, "polarisation_of_plasmon_and_onset": "along a", "lowest_plasmon_eV": 23.46, "interband_onset_eV": null, "reflectance_percent": {"450 nm": 54, "550 nm": 60, "633 nm": 64, "650 nm": 65}, "permittivity_at_633_nm": {"ε1": -9.4, "ε2": 17}, "interband_ε2": {"0.5 eV": 51, "0.75 eV": 49, "1 eV": 41, "1.25 eV": 29, "1.5 eV": 22, "2 eV": 16, "3 eV": 11, "5 eV": 5.0}, "plasmonic_quality_−ε1/ε2_at_633_nm": 0.56, "colour_CIELAB": {"L*": 82, "a*": 1, "b*": 5, "C*": 5}, "sunlight_absorbed_by_an_opaque_piece_percent": 32, "daylight_through_a_10_nm_film_percent": 28, "width_of_hyperbolic_range_eV": 0.0, "absorption_of_a_small_sphere_in_water_um2_per_um3": {"400 to 700 nm": 20, "700 to 1350 nm": 4.3}, "mean_interband_ε2_from_800_to_2500_nm": 38}, "structure": {"cell": {"a": 2.832, "b": 3.959, "c": 19.977}, "sites": [["Pd", "4i", 0, 0, 0.2847], ["Pd", "4i", 0, 0, 0.428], ["Au", "2a", 0, 0, 0], ["Au", "4i", 0, 0, 0.1443]], "relaxed_in": "r²SCAN", "starting_structure": "a calculated one from the Alexandria database"}, "ground_state": {"method": "r²SCAN", "program": "dft", "energy_above_hull_meV_per_atom": 12, "magnetic_order": "none"}, "notes_on_the_results": {"notes": ["The DFT code found the electrons' ground state again for the spectrum, with its own PAW datasets, at the structure that an earlier build had relaxed. The spectrum's ε₁ includes, at each photon energy, the part from the empty bands above those that are summed, and from the atoms' cores where their datasets allow that.", "The free electrons' plasma energy is 5.59 eV (6.1 along a, 5.7 along b and 4.9 along c). The plasmon is given for light polarised along a, where the crystal conducts best. That polarisation's ε₁ first rises through zero at 7.08 eV, but with an ε₂ of 3.3 that is too damped to count as a plasmon. With such a loss a zero counts only if its width is under a fifth of its energy, and this one's width is more than that energy. The lowest zero that is sharp, or has little loss, is the plasmon at 23.46 eV.", "For light polarised along a, the ε₂ of the transitions between bands is already over 1 at 0.3 eV, the lowest energy that is looked at, so no onset is given. A clear window, in which it stays under 1 just above the plasmon, is looked for only where the plasmon lies under 5 eV.", "At 633 nm, depending on the polarisation, it reflects 62% along a, 64% along b and 66% along c, a contrast of 4 points.", "The absorption of a small sphere of it in water has no strong, clear peak between 0.5 and 5 eV, but rises to 88 μm² per μm³ by 5 eV. The sphere's plasmon needs ε₁ near −3.5 and a small ε₂.", "From 6.05 eV to 7.07 eV, ε₁ is negative for one polarisation and positive for another. But to count as hyperbolic it has to be larger in size than ε₂ in both, and no such range is 0.05 eV wide. Within that stretch it comes nearest at 6.69 eV, where ε is −0.24 + 3.6i along a, 0.24 + 3.6i along b and 0.07 + 3.7i along c.", "ε₁ only grazes zero at the plasmon of 23.46 eV, so a small change in ε₁ would remove that crossing. At energies just above the plasmon it stays under 0.02, and it turns negative again at 23.74 eV. Its widest positive stretch after that is from 23.95 eV to the spectrum's end, at 24.00 eV."]}, "run_times": {"this_property": ["r²SCAN single point with independent-particle optics (7 atoms, 640 k-points, 54 empty bands, k·p interpolation between 320 of the k-points): 2.8 min on 16 vCPUs (Intel Xeon)."]}}